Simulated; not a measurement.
{"formula": "Ni(O2)2F2", "space_group": "Pca2_1", "property": "band gap", "method": {"name": "HSE06, without phonons or spin–orbit coupling", "program": "dft", "known_error": "In our tests on 44 magnetic insulators of 3d metals, HSE06 missed the measured gap, mostly an edge of absorption, by 0.7 eV on average, and was usually too wide."}, "notes": ["Whether the gap is direct is judged in the zone of the magnetic cell, which is twice as large as the crystal's primitive cell and folds its bands.", "Excitations within a partly filled d shell can absorb light far below this gap.", "The remaining notes are on the crystal's structure and ground state.", "r²SCAN+rVV10 can choose the wrong magnetic order, or give one to a crystal that really has none."], "caution": "The crystal's structure or ground state is in some doubt; see the notes after the results.", "structure": {"cell": {"a": 14.265, "b": 4.8, "c": 5.22}, "sites": [["Ni", "4a", 0.205, 0.3173, 0], ["O", "4a", 0.0512, 0.4846, 0.3078], ["O", "4a", 0.1098, 0.5766, 0.1616], ["O", "4a", 0.095, 1.0738, 0.8875], ["O", "4a", 0.081, 1.0071, 0.6669], ["F", "4a", 0.207, 0.0994, 0.3037], ["F", "4a", 0.1981, 0.5219, 0.6872]], "relaxed_in": "r²SCAN+rVV10", "starting_structure": "a calculated one from the Alexandria database"}, "values": {"band_gap_eV": 3.12, "gap_type": "indirect", "least_direct_gap_eV": 3.17}, "ground_state": {"method": "r²SCAN+rVV10", "program": "dft", "energy_above_hull_meV_per_atom": 131, "band_gap_eV": 1.56, "magnetic_order": "antiferromagnetic"}, "notes_on_the_results": {"notes": ["The remaining notes are on the crystal's structure and ground state.", "The crystal's relaxation moved far from the starting structure."]}, "run_times": {"this_property": ["HSE06 single point with band energies (56 atoms, 8 k-points, bands at 4 k-points, spin-polarised): 2.5 min on 32 vCPUs (AMD EPYC)."]}}